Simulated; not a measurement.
{"formula": "Au3In2Sn2", "space_group": "C2/m", "property": "Mössbauer parameters", "of": {"nucleus": "119Sn"}, "method": {"name": "r²SCAN", "program": "dft", "known_error": "In our tests its isomer shifts missed 27 measured ones by 0.12 mm/s on average, and its splittings were typically a quarter off, and too large for tin(II)."}, "notes": ["The parameters are for atoms at rest. Velocities are for the γ ray of 23.87 keV. The splitting has the sign of eQVzz, for the excited level's tabulated quadrupole moment Q of −132 mb (Stone, IAEA, INDC(NDS)-0833, 2021).", "The isomer shift is against CaSnO₃ or SnO₂, from the density at the nucleus by a straight line that is fitted to the measured shifts of 27 sites. How well it ranks similar crystals hasn't been tested.", "Spin–orbit coupling is left out, which can move the gradients at and beside Au, In and Sn. In our tests it moved some heavy elements' by next to nothing, and Bi's in Bi₂Se₃ by over half."], "structure": {"cell": {"a": 13.593, "b": 3.779, "c": 6.462, "beta": 90.9}, "sites": [["Au", "2a", 0, 0, 0], ["Au", "4i", 0.2541, 0, 0.3186], ["In", "4i", 0.3507, 0, 0.9222], ["Sn", "4i", 0.0944, 0, 0.6217]], "relaxed_in": "r²SCAN", "starting_structure": "a calculated one from the Alexandria database"}, "values": {"sites": {"Sn": {"isomer_shift_mm_per_s": 2.42, "quadrupole_splitting_mm_per_s": 1.07, "Vzz_1e21_V_per_m2": -11.7, "asymmetry": 0.79, "Vzz_axis": "towards a neighbouring Au"}}}, "ground_state": {"method": "r²SCAN", "program": "dft", "energy_above_hull_meV_per_atom": 79, "magnetic_order": "none"}, "notes_on_the_results": {"notes": ["By Löwdin's projections, Sn's valence shell holds 1.63 s and 2.56 p electrons, of which the p orbital along the axis of Vzz holds 0.99 electrons, and the two across it 0.78 each on average. These counts move charge from anions to cations, so they compare only between sites with like neighbours, and to about 0.03 electron. In our tests such counts followed large changes of a gradient, but not always those of about 10%. In a few test crystals an s electron was worth about +3.6 mm/s of shift, and a p electron −0.4."]}, "run_times": {"this_property": ["r²SCAN single point with electric field gradients, 2 runs (7 atoms): 27 s (1,250 k-points) and 60 s (2,520 k-points) on 16 vCPUs (Intel Xeon).", "r²SCAN single point (7 atoms, 600 k-points): 23 s on 16 vCPUs (Intel Xeon).", "Together these used 29 vCPU-minutes."]}}